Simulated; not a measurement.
{"formula": "AgBiSeF2", "space_group": "Cmcm", "property": "orbital make-up of the electronic states", "method": {"name": "r²SCAN, with Löwdin's projections of the states", "program": "our DFT code", "known_error": "In our tests on 61 crystals, our DFT code and VASP agreed within 0.05 eV on a centre and 1 point on a share nine times in ten, but another choice of orbitals often changes a share by 10 to 60% of itself, and typically moves a centre by 0.1 eV, or by 0.3 for an early metal's d and 0.7 for a metal's p."}, "notes": ["Our DFT code projects the states on free atoms' orbitals, made orthogonal by Löwdin's method, and our own script averages over energy, so counts and shares are approximate.", "A shell's centre is the mean energy of the middle 80% of its filled states, over all its element's atoms, and its marks are the means around their 10% and 90% points. Its count includes its share of the bonds, so a formally empty shell has one too.", "What a shell has below the lowest energy that is counted, as in the 2s bands of N, O and F, is left out, so its count can be short.", "Energies are from the valence-band top, and states are counted down to −12 eV, or −17 for Bi 6s. A shell may have gaps between its marks, so its centre is a mean and needn't be a level. Weight in a distant band can pull a mark far out, and the centre too.", "The shares of the highest filled and the lowest empty state are means over any states that are degenerate with them. Those within 0.3 eV can differ, since a flatter band nearby can outweigh that state.", "The rest of the states lies in shells that aren't named, such as most elements' outer s, or in no orbital, as between the atoms. Most metals' empty p shells aren't projected on, so their neighbours' counts and shares take in part of that weight.", "These states are calculated without spin–orbit coupling, which would split Bi 6p and Se 4p.", "The remaining notes are on the crystal's structure and ground state.", "r²SCAN puts Cu's and Ag's filled d levels too high, so such a compound's gap is typically 1 to 2 eV too narrow, and can close.", "With spin–orbit coupling a gap in r²SCAN is usually too narrow, so it needn't be nearer the real one than the gap without."], "values": {"filled_shells": {"Ag 4d": {"electrons_per_atom": 9.8, "centre_eV": -2.86, "lower_mark_eV": -3.9, "upper_mark_eV": -1.7}, "Bi 6s": {"electrons_per_atom": 1.9, "centre_eV": -9.11, "lower_mark_eV": -11.6, "upper_mark_eV": -2.2}, "Bi 6p": {"electrons_per_atom": 1.3, "centre_eV": -3.77, "lower_mark_eV": -5.6, "upper_mark_eV": -0.8}, "Se 4p": {"electrons_per_atom": 4.7, "centre_eV": -1.98, "lower_mark_eV": -4.8, "upper_mark_eV": -0.6}, "F 2p": {"electrons_per_atom": 5.6, "centre_eV": -3.89, "lower_mark_eV": -5.4, "upper_mark_eV": -2.5}}, "shares_within_0.3_eV_of_the_valence_band_top_percent": {"Se 4p": 51, "Ag 4d": 27, "Bi 6p": 4, "F 2p": 4, "the rest": 14}, "shares_within_0.3_eV_of_the_conduction_band_bottom_percent": {"Bi 6p": 56, "F 2p": 5, "Se 4p": 4, "Ag 4d": 4, "the rest": 31}, "shares_of_the_highest_filled_state_percent": {"Se 4p": 70, "Ag 4d": 14, "Bi 6p": 8, "F 2p": 6, "the rest": 1}, "shares_of_the_lowest_empty_state_percent": {"Bi 6p": 56, "F 2p": 5, "Ag 4d": 5, "the rest": 33}}, "structure": {"cell": {"a": 3.932, "b": 15.316, "c": 7.216}, "sites": [["Ag", "4a", 0, 0, 0], ["Bi", "4c", 0, 0.2597, 0.25], ["Se", "4c", 0, 0.8921, 0.25], ["F", "8f", 0, 0.3001, 0.5636]], "relaxed_in": "r²SCAN", "starting_structure": "a calculated one from the Open Quantum Materials Database"}, "ground_state": {"method": "r²SCAN", "program": "our DFT code", "energy_above_hull_meV_per_atom": 104, "magnetic_order": "none"}, "run_times": {"this_property": ["Our DFT code, r²SCAN single point with density of states (10 atoms, 196 k-points, 1,800-point k-mesh for the density of states): 29 s on 16 vCPUs (AMD EPYC)."]}}